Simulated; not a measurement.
{"formula": "YHf5N6", "space_group": "C2/m", "property": "relaxed structure and formation energy", "method": {"name": "r²SCAN", "program": "dft", "known_error": "On compounds other than oxides and halides in our tests, it missed measured formation enthalpies by 0.06 eV per atom and volumes by 1.6% on average. Its competing phases and elements may have used any of our builds. Put on one zero, their energies agreed within 0.13 meV per atom in nine of ten, but about one magnetic run in fifty ended in another state."}, "notes": ["A learned potential took the relaxation's first steps, and DFT finished it. No distortion of lower symmetry was looked for, except any that an order of spins or orbitals brings, so the crystal may be unstable against one.", "The values with spin–orbit coupling rest on a further run, with no atom moved. All the others leave it out.", "The hull is built from a list of measured and predicted phases of these elements, in the same method. Most of those were relaxed by a learned potential and then loosely by DFT, which in a few left the potential's cell as it was.", "In our tests the cohesive energies of 22 transition metals missed by 0.4 eV per atom on average, and a compound carries its elements' errors in proportion.", "The states at the Fermi level are averaged over about 0.1 eV.", "A label such as Hf1 counts that element's sites, in the structure's order.", "The formation energy is relative to hcp Y (ferromagnetic in r²SCAN, unlike the real metal; the moments lower that metal by about 40 meV per Y atom), hcp Hf and N₂ molecules.", "Our list of phases has no other structure of this formula, so none was compared."], "structure": {"cell": {"a": 5.608, "b": 9.7, "c": 5.609, "beta": 109.47}, "sites": [["Y", "2a", 0, 0, 0], ["Hf", "2d", 0, 0.5, 0.5], ["Hf", "4g", 0, 0.3336, 0], ["Hf", "4h", 0, 0.1653, 0.5], ["N", "4i", 0.2585, 0, 0.7452], ["N", "8j", 0.242, 0.3285, 0.7408]], "relaxed_in": "r²SCAN", "before_relaxation": {"source": "a calculated one from the Alexandria database", "space_group": "C2/m", "cell": {"a": 5.615, "b": 9.737, "c": 5.628, "beta": 109.28}, "sites": [["Y", "2a", 0, 0, 0], ["Hf", "2d", 0, 0.5, 0.5], ["Hf", "4g", 0, 0.3333, 0], ["Hf", "4h", 0, 0.1656, 0.5], ["N", "4i", 0.2594, 0, 0.7445], ["N", "8j", 0.2414, 0.3281, 0.7404]]}}, "values": {"formation_energy_eV_per_atom": -1.895, "energy_above_hull_meV_per_atom": 43, "cohesive_energy_eV_per_atom": 7.28, "band_gap_eV": 0.0, "states_at_fermi_level_per_eV_per_atom": 0.28, "unenhanced_sommerfeld_coefficient_mJ_per_K2_per_mol_of_atoms": 0.65, "density_g_per_cm3": 12.3, "volume_Å3_per_atom": 11.99, "magnetic_order": "none", "formation_energy_with_spin_orbit_eV_per_atom": -1.89, "band_gap_with_spin_orbit_eV": 0.0, "states_at_fermi_level_with_spin_orbit_per_eV_per_atom": 0.27, "dimensions_of_bonding": 3, "is_polar": false, "nearest_neighbours_Å": {"Hf–N": 2.22, "Y–N": 2.35}, "neighbours": {"Y": "6 N (2 at 2.35 and 4 at 2.36 Å) and 12 Hf (4 at 3.23 and 8 at 3.24 Å) [YN₆ octahedron]", "Hf1": "6 N (2 at 2.23 and 4 at 2.28 Å), 10 Hf (4 at 3.23, 4 at 3.24 and 2 at 3.25 Å) and 2 Y at 3.24 Å [HfN₆ octahedron, angles 86 to 94°]", "Hf2": "6 N (2 at 2.28 and 4 at 2.30 Å), 9 Hf (1 at 3.23, 6 at 3.24 and 2 at 3.25 Å) and 3 Y at 3.24 Å [HfN₆ octahedron]", "Hf3": "6 N (2 at 2.22 and 4 at 2.29 Å), 10 Hf at 3.21 to 3.25 Å and 2 Y at 3.23 Å [HfN₆ octahedron]", "N1": "5 Hf (1 at 2.23, 2 at 2.28 and 2 at 2.29 Å) and 1 Y at 2.35 Å", "N2": "5 Hf at 2.22 to 2.30 Å and 1 Y at 2.36 Å"}, "lowest_mixture_of_other_formulas": [{"formula": "HfN", "space_group": "P6_3/mmc", "share_of_atoms": 0.667, "formation_energy_eV_per_atom": -1.918, "structure_is_from": "OQMD"}, {"formula": "YHfN2", "space_group": "R-3m", "share_of_atoms": 0.333, "formation_energy_eV_per_atom": -1.979, "structure_is_from": "Alexandria"}], "energy_above_that_mixture_meV_per_atom": 43}, "notes_on_the_results": {"notes": ["Through its 6 N, Y shares edges with 12 Hf, and corners with 6 Hf. Through their 6 N, Hf1 and Hf3 each share edges with 2 Y and 10 Hf, and corners with 2 Y and 4 Hf (Hf–N–Hf 176 to 177°). Through its 6 N, Hf2 shares edges with 3 Y and 9 Hf, and corners with 6 Hf (Hf–N–Hf 176 to 177°).", "The HfN in the mixture lies 39 meV per atom below a measured form, which is in space group Fm-3m (COD 1539063).", "The relaxed crystal is itself among the listed phases, one from Alexandria.", "No lower state came from starting with parallel spins."]}, "run_times": {"relaxation_and_ground_state": ["The learned potential PET-MAD, first guess at the structure, which DFT may not use (12 atoms): 9 s on 4 vCPUs (Intel Xeon).", "r²SCAN single point, 2 runs (12 atoms): 14 s (240 k-points, light settings) and 19 s (4×4×4 k-mesh, spin-polarised) on 4 vCPUs (AMD EPYC).", "r²SCAN single point, 3 runs (12 atoms): from 9 s (240 k-points, spin-polarised, light settings) to 16 s (600 k-points) on 16 vCPUs (AMD EPYC), summing to 37 s.", "r²SCAN relaxation, 2 runs (12 atoms): 13 s (256 k-points, 5 steps) and 18 s (600 k-points, 3 steps) on 16 vCPUs (AMD EPYC).", "r²SCAN single point with band energies (12 atoms, 288 k-points, bands at 452 k-points): 23 s on 16 vCPUs (AMD EPYC).", "r²SCAN single point with density of states (12 atoms, 5×5×5 k-mesh, 10×10×10 k-mesh for the density of states): 11 s on 16 vCPUs (AMD EPYC).", "r²SCAN+SOC single point with density of states (12 atoms, 5×5×5 k-mesh, 10×10×10 k-mesh for the density of states): 61 s on 16 vCPUs (AMD EPYC).", "Together these used 46 vCPU-minutes."]}}